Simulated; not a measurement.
{"material": "amorphous Sb₃₈Se₅₇S₅", "nominal_atomic_percent": {"S": 5.0, "Sb": 38.0, "Se": 57.0}, "how_its_cells_were_made": "A learned potential (a NEP) cooled 6 melts of about 100 atoms (starting temperature 1200 K) at 0.7 to 6.3 K/ps, under 0.3 GPa, and another, PET-MAD, annealed them. VASP, in r²SCAN+rVV10 without spin, then relaxed each glass's atoms and volume at 0 K. The melts were cooled under a load, which was chosen to bring six trial glasses near their measured densities. So fast a quench leaves more disorder than a real glass has, and the composition may really crystallise or unmix.", "cell": "Number 3 of 6. One cell's values scatter about the glass's.", "atoms_in_the_cell": {"S": 5, "Sb": 38, "Se": 57}, "structure": {"method": "A learned potential's quench, last relaxed in r²SCAN+rVV10 by our DFT code.", "cubic_cell_side_angstrom": 14.408, "positions_angstrom": {"S": [[4.01, 1.02, 12.38], [13.14, 1.47, 6.23], [4.79, 13.83, 1.89], [6.19, 11.34, 9.21], [12.59, 13.66, 3.73]], "Sb": [[9.79, 14.15, 1.6], [9.95, 7.3, 2.31], [13.82, 12.71, 1.83], [2.01, 1.93, 11.27], [13.8, 9.15, 0.95], [4.38, 2.91, 7.81], [2.73, 0.28, 5.71], [6.2, 10.07, 4.78], [6.26, 9.52, 10.9], [10.25, 0.03, 6.16], [9.94, 3.41, 5.48], [3.89, 7.07, 3.86], [3.28, 11.03, 8.32], [0.79, 4.68, 8.87], [0.71, 8.56, 9.34], [6.47, 14.18, 0.05], [13.5, 1.7, 3.71], [13.09, 6.1, 5.98], [9.0, 7.99, 9.0], [5.09, 13.73, 10.96], [11.79, 0.52, 11.01], [12.56, 4.65, 14.39], [13.22, 11.64, 9.59], [11.16, 11.1, 3.78], [9.53, 3.45, 12.16], [3.13, 10.51, 12.58], [3.53, 11.25, 2.34], [7.4, 7.6, 13.56], [6.88, 5.64, 5.86], [7.96, 1.14, 9.19], [12.34, 6.1, 11.04], [13.9, 13.58, 6.5], [1.01, 5.33, 2.17], [8.67, 11.84, 9.17], [6.34, 5.15, 10.49], [6.16, 14.26, 3.95], [1.45, 1.28, 0.2], [5.19, 4.45, 14.04]], "Se": [[1.88, 2.33, 7.22], [0.35, 3.89, 4.3], [10.59, 1.33, 8.72], [12.42, 8.55, 8.87], [9.43, 9.14, 4.07], [13.41, 1.71, 1.01], [3.4, 8.76, 9.54], [12.77, 3.66, 11.93], [10.41, 5.94, 5.51], [1.48, 0.4, 3.43], [7.66, 3.67, 4.26], [0.28, 10.54, 3.05], [6.54, 7.63, 8.56], [11.53, 11.45, 1.16], [6.89, 3.06, 12.22], [0.4, 0.17, 12.54], [2.78, 12.42, 10.67], [1.83, 3.56, 13.32], [5.67, 11.16, 12.97], [14.28, 14.02, 9.1], [5.99, 10.28, 2.16], [9.15, 12.83, 3.93], [8.93, 9.81, 11.01], [10.05, 4.07, 0.23], [0.9, 10.54, 7.44], [11.6, 12.32, 6.92], [9.17, 10.15, 7.35], [6.63, 7.34, 3.85], [12.65, 4.68, 8.13], [7.77, 1.47, 1.53], [3.76, 4.16, 9.98], [1.29, 6.72, 7.37], [2.4, 12.11, 0.04], [4.63, 1.77, 4.78], [3.59, 4.92, 2.21], [3.75, 9.31, 5.26], [4.84, 12.46, 5.27], [4.89, 0.36, 8.55], [0.59, 6.39, 11.01], [0.15, 10.24, 11.41], [7.08, 5.72, 0.87], [7.84, 13.94, 7.05], [11.41, 12.39, 11.34], [3.65, 8.64, 1.37], [1.64, 7.78, 0.33], [9.4, 8.81, 0.34], [8.75, 6.37, 11.63], [7.6, 3.54, 8.38], [11.06, 2.69, 3.23], [1.27, 7.17, 3.98], [8.33, 12.42, 0.34], [12.52, 8.68, 6.58], [12.6, 7.43, 2.56], [4.31, 5.37, 5.91], [4.69, 6.38, 12.43], [12.34, 7.12, 13.42], [9.73, 0.82, 12.58]]}}, "density": {"method": "The volume that VASP's r²SCAN+rVV10 gave after the learned potential's quench.", "known_error": "It was about 4% under the measured density in 32 chalcogenide glasses and films.", "g_per_cm3": 5.16}, "thermal_conductivity": {"method": "Calculated by the harmonic theory of Allen and Feldman, in r²SCAN+rVV10 without spin, by our plane-wave PAW DFT code. That relaxed the cell's atoms again at its volume, to 0.003 eV/Å, and found its force constants by perturbation theory, at 300 eV and Γ. They were interpolated to 4×4×4 wavevectors. The long-ranged forces of the Born charges are left out in this cell, where the filled and empty levels at that k-point, which may be a defect's, lie within 0.5 eV, and the levels there are smeared by 0.05 eV. A mode's diffusivity sums its couplings to the others by the heat flux, and we gave that sum's delta function a Gaussian's standard deviation of 0.35 meV, which is four spacings of the lower half of the modes. The modes have Bose–Einstein statistics, and the structure is frozen at every temperature. Anharmonicity, the long free paths of sound waves, any electrons' heat and a film's interfaces are left out.", "known_error": "It usually reads low, and it failed its check on changes. For about 35 chalcogenide glasses and films at room temperature, it gave a median of about 0.75 of the measured value, and 0.6 to 1.15 for eight in ten. Most bulk selenides read about 0.7, as did Ge₂Sb₂Te₅, the best-measured film, while one laboratory's films and two Te-rich glasses mostly read high. It followed the changes among bulk Ge–Ga–Se glasses, but among like tellurides it did worse than assuming none. Other temperatures are unchecked, and many such glasses soften or crystallise below 600 K.", "cautions": ["Some of these results are doubtful; see the notes after them."], "at_300_k_w_per_m_k": 0.174, "along_x_y_and_z_at_300_k_w_per_m_k": [0.185, 0.185, 0.152], "by_temperature_w_per_m_k": {"100 K": 0.155, "150 K": 0.166, "200 K": 0.17, "250 K": 0.173, "300 K": 0.174, "400 K": 0.175, "500 K": 0.176, "600 K": 0.176}, "notes_on_the_results": {"cautions": ["In this cell, some interpolated modes away from Γ are imaginary, and are left out."]}}, "notes_on_the_results": {"remarks": ["3 of the 6 melts showed Bragg peaks at first, and ended amorphous only when cooled again, faster."]}, "run_times": ["r²SCAN+rVV10 relaxation, perturbation theory and Allen–Feldman sums in our DFT code (100 atoms): 909 s on 16 vCPUs (AMD EPYC)."]}